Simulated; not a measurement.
{"formula": "Bi2S3", "space_group": "R-3m", "property": "refractive index and optical absorption", "method": {"name": "r²SCAN with spin–orbit coupling, by independent particles, with the shift that would give HSE06's gap without the coupling, and without excitons, local fields or phonons", "program": "dft", "known_error": "In our tests it missed 15 measured gaps of compounds of Tl, Pb or Bi by 0.4 eV on average, mostly too low, and eight refractive indices were 4% too high."}, "notes": ["Each transition is smeared by 0.1 eV, which limits how well an onset is placed.", "Local fields would lower the index and the absorption most for light polarised perpendicular to its layers. In our tests on four layered semiconductors, that index less the one within the layers was 0.2 to 0.6 too high, so a large birefringence may be half the real one, and a small one many times too small or of the wrong sign.", "The remaining notes are on the crystal's structure and ground state.", "The ground state's two gaps alone don't show whether spin–orbit coupling has inverted the bands.", "Without spin–orbit coupling, the gap in r²SCAN+rVV10 of a compound of Pb, Bi or Po can be far wider than the real one, as it is in PbTe and Bi₂Te₃.", "With spin–orbit coupling a gap in r²SCAN+rVV10 is usually too narrow, unless the bands are inverted, so it needn't be nearer the real one than the gap without."], "values": {"refractive_index_at_long_wavelengths": 3.86, "electronic_permittivity": 14.9, "refractive_index_at_589_nm": 4.85, "refractive_index_at_589_nm_by_polarisation": {"across c": 5.1, "along c": 4.32}, "birefringence_at_long_wavelengths": 0.338, "birefringence_at_589_nm": 0.786, "abbe_number": null, "onset_of_direct_absorption_at_1_per_μm_eV": 0.81, "onset_above_band_gap_eV": 0.16, "onset_of_direct_absorption_at_10_per_μm_eV": 1.68, "direct_absorption_at_589_nm_per_μm": 25, "efficiency_of_an_ideal_solar_cell_0.5_μm_thick_by_direct_absorption_percent": 19.1}, "measured": ["Measured on Bi2S3 (orthorhombic, Pnma): electronic permittivity 10.9."], "structure": {"cell": {"a": 4.017, "c": 28.092}, "sites": [["Bi", "6c", 0, 0, 0.3997], ["S", "3a", 0, 0, 0], ["S", "6c", 0, 0, 0.216]], "relaxed_in": "r²SCAN+rVV10", "starting_structure": "a guess, made by putting other elements into another crystal's structure, and relaxing or resizing it with learned potentials"}, "ground_state": {"method": "r²SCAN+rVV10", "program": "dft", "energy_above_hull_meV_per_atom": 33, "magnetic_order": "none"}, "notes_on_the_results": {"notes": ["Every transition is moved up by 0.27 eV, which without the coupling would make the least direct gap 1.28 eV, as in HSE06. The coupling narrows r²SCAN's least direct gap by 0.63 eV, to 0.38 eV, which the shift makes 0.65 eV. It narrows r²SCAN's band gap by 0.63 eV, and the same change turns the 1.28 eV in HSE06 into 0.65 eV.", "Some polarisation reaches 1 per μm at 0.77 eV, and at 1.00 eV all of them do, a spread of 0.23 eV. By axis, it is first reached at 0.77 eV across c and 1.00 eV along c.", "Up to 8 eV, the mean ε₂, smoothed, has a peak of 23 at 3.2 eV.", "Light of 589 nm lies above the direct gap, so the index there is the real part of a complex one, which we haven't tested and which can change fast with the wavelength. The mean index doesn't rise from 656 nm to 486, where it is 4.64 and 4.58, so it has no Abbe number.", "Sunlight (AM1.5G) offers 61.1 mA/cm² above the band gap of 0.65 eV, of which a film 500 nm thick on a mirror, with no reflection at its front, absorbs 54.9. With only the radiative loss of a perfect absorber with that gap, a film's efficiency would be 19.1%.", "Without the coupling, by the same functional and shift, absorption would reach 1 per μm at 1.79 eV, which is 0.51 eV above its band gap of 1.28 eV; at 589 nm the absorption would be 3.4 per μm and the index 4.42; a film's efficiency would be 21.7%.", "The remaining notes are on the crystal's structure and ground state.", "The crystal lies 33 meV per atom above another structure of this formula, a measured one (COD 9003474) in space group Pnma."]}, "run_times": {"this_property": ["r²SCAN single point, 2 runs (5 atoms): 3 s (100 k-points) and 5 s (392 k-points) on 4 vCPUs (AMD EPYC).", "r²SCAN single point with band energies, 2 runs (5 atoms, 100 k-points): 4 s (bands at 4 k-points) and 6 s (bands at 50 k-points) on 4 vCPUs (AMD EPYC).", "HSE06 single point with band energies (5 atoms, 121 k-points, bands at 4 k-points): 12 s on 16 vCPUs (AMD EPYC).", "r²SCAN+SOC single point with band energies (5 atoms, 100 k-points, with a search for the band edges over many further k-points): 4 s on 16 vCPUs (AMD EPYC).", "r²SCAN+SOC ground state and band symmetries (5 atoms, 6×6×6 k-mesh): 8 s on 16 vCPUs (AMD EPYC).", "r²SCAN+SOC single point with independent-particle optics (5 atoms, 392 k-points, 25,088-point k-mesh for the optics, 50 empty bands): 9.7 min on 32 vCPUs (AMD EPYC).", "r²SCAN single point with independent-particle optics (5 atoms, 392 k-points, 25,088-point k-mesh for the optics, 25 empty bands): 92 s on 16 vCPUs (AMD EPYC).", "r²SCAN single point with independent-particle optics (5 atoms, 121 k-points, 25 empty bands): 19 s on 4 vCPUs (AMD EPYC).", "Together these used 5.7 vCPU-hours."]}}